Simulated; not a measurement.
{"formula": "Nd2MoO4(SeO3)2", "space_group": "P-1", "property": "phonon spectrum", "method": {"name": "harmonic phonons by finite displacements in r²SCAN", "program": "Our DFT code for the forces and phonopy 4.13 for the interpolation, with our own scripts for the force constants and sums", "known_error": "In our tests of r²SCAN on insulators without moments, the highest optical frequency at Γ, without any longitudinal shift, was typically 1.3% from the measured one (91 crystals) and the entropy at 298 K 1.2% (62), with nine in ten within about 6 and 4%, but one soft polar mode was 30% too low."}, "notes": ["The force constants are from frozen waves at 8 distinct wavevectors, on a superlattice that is at least 10 Å across.", "The LO–TO splitting is from Born charges and ε∞ found by perturbation theory in our DFT code with r²SCAN.", "The optical frequencies at Γ are without the shift of the longitudinal modes.", "The sums over the modes are given whether or not the crystal survives to each temperature, and leave out anharmonicity and thermal expansion.", "The sums also lack the part of the 4f electrons that are held in the core.", "An instability between the calculated wavevectors could be missed, as could a weak one to a uniform strain.", "The Debye temperature is that of a Debye spectrum with the same mean frequency, and can lie far from the usual one, which rests on the sound waves.", "The dispersion's lines are in the reciprocal axes of the conventional cell, and run from Γ up to the wave that doubles the primitive cell. A point with * is interpolated, which is least sure for the lowest branches, and can make a real mode imaginary. At ζ = 0 the longitudinal modes have their shift for that direction.", "Wavevectors q are in the reciprocal axes of the conventional cell.", "Our tests of these vibrations against measurement had no crystal with a partly filled 4f shell in the core.", "The remaining notes are on the crystal's structure and ground state.", "Nd is calculated as trivalent, with its 4f electrons held in the core, so their moment and levels are left out. Its PAW file is pslibrary's, regenerated with an added f projector that was set by agreement with VASP.", "The gap in r²SCAN is usually too narrow, but the 4f levels that are left out, above all Pr's and Tb's, can really lie inside a wide gap, and make the real one narrower still."], "structure": {"cell": {"a": 5.38, "b": 6.916, "c": 12.628, "alpha": 85.59, "beta": 83.86, "gamma": 70.03}, "sites": [["Nd", "2i", 0.0858, 0.3858, 0.3523], ["Nd", "2i", 0.1678, 0.1969, 0.048], ["Mo", "2i", 0.3633, 0.7769, 0.4405], ["Se", "2i", 0.2615, 0.9254, 0.7765], ["Se", "2i", 0.3963, 0.6038, 0.132], ["O", "2i", 0.1202, 0.7361, 0.7794], ["O", "2i", 0.1442, 0.9931, 0.9039], ["O", "2i", 0.1454, 0.6272, 0.4694], ["O", "2i", 0.1756, 0.0228, 0.3931], ["O", "2i", 0.1835, 0.665, 0.2417], ["O", "2i", 0.1852, 0.5587, 0.0467], ["O", "2i", 0.3574, 0.3434, 0.6468], ["O", "2i", 0.4148, 0.2158, 0.2029], ["O", "2i", 0.4364, 0.832, 0.0812], ["O", "2i", 0.4786, 0.7858, 0.5649]], "relaxed_in": "r²SCAN", "starting_structure": "a measured one from the Crystallography Open Database"}, "values": {"has_imaginary_modes": false, "highest_frequency_cm-1": 953, "optical_frequencies_at_gamma_cm-1": [58, 69, 71, 78, 85, 87, 92, 105, 113, 117, 118, 125, 129, 134, 135, 138, 146, 147, 149, 151, 153, 159, 165, 168, 170, 177, 185, 189, 191, 193, 201, 208, 211, 218, 222, 225, 229, 232, 241, 256, 257, 261, 267, 283, 303, 304, 311, 312, 332, 332, 349, 360, 367, 368, 371, 379, 384, 386, 406, 410, 414, 429, 430, 456, 460, 492, 498, 596, 623, 656, 658, 686, 696, 717, 752, 755, 792, 800, 810, 812, 820, 841, 842, 856, 903, 934, 936], "highest_longitudinal_frequency_at_gamma_cm-1": 950, "frequencies_at_zone_boundary_cm-1": {"q = (0, 0, 1/2)": [33, 37, 37, 44, 53, 59, 72, 85, 91, 99, 109, 109, 118, 123, 126, 127, 127, 135, 142, 146, 149, 152, 157, 158, 160, 162, 167, 175, 177, 182, 191, 192, 196, 201, 211, 212, 213, 224, 226, 232, 235, 244, 255, 263, 265, 273, 283, 302, 304, 310, 315, 333, 334, 349, 362, 365, 368, 372, 380, 383, 393, 406, 410, 426, 428, 430, 457, 461, 493, 508, 601, 623, 658, 658, 694, 697, 752, 757, 758, 788, 806, 812, 820, 838, 839, 846, 856, 918, 936, 940], "q = (0, 1/2, 1/2)": [54, 58, 67, 71, 79, 86, 87, 91, 101, 102, 103, 109, 117, 118, 122, 124, 127, 134, 140, 143, 148, 148, 153, 156, 162, 165, 168, 168, 176, 180, 187, 188, 188, 190, 201, 202, 204, 218, 223, 228, 229, 249, 256, 263, 264, 265, 304, 304, 308, 315, 318, 333, 349, 351, 359, 365, 365, 370, 383, 384, 398, 402, 405, 421, 427, 430, 459, 465, 490, 502, 596, 647, 656, 656, 680, 718, 729, 744, 764, 786, 802, 811, 818, 823, 828, 848, 896, 914, 930, 952], "q = (1/2, 0, 0)": [59, 72, 73, 78, 80, 84, 86, 92, 94, 100, 105, 109, 112, 117, 117, 119, 130, 133, 134, 135, 142, 148, 150, 153, 155, 167, 169, 174, 179, 182, 189, 191, 196, 203, 207, 215, 217, 225, 227, 230, 253, 256, 256, 259, 278, 285, 292, 295, 295, 310, 322, 322, 338, 347, 357, 359, 368, 369, 377, 384, 384, 390, 408, 427, 437, 442, 456, 458, 490, 493, 605, 631, 668, 695, 704, 721, 723, 742, 765, 801, 803, 806, 809, 821, 839, 846, 870, 916, 928, 938], "q = (0, 1/2, 0)": [62, 66, 67, 72, 74, 76, 87, 95, 100, 101, 104, 109, 113, 117, 122, 125, 128, 131, 142, 142, 150, 151, 158, 159, 161, 162, 166, 168, 177, 183, 183, 187, 188, 188, 202, 203, 203, 218, 221, 224, 236, 249, 257, 260, 264, 267, 302, 305, 307, 314, 322, 332, 349, 350, 361, 364, 366, 373, 380, 384, 400, 402, 403, 419, 426, 432, 461, 465, 490, 500, 597, 647, 655, 657, 680, 716, 731, 744, 767, 786, 803, 804, 814, 824, 836, 845, 894, 915, 930, 953], "q = (1/2, 0, 1/2)": [64, 66, 72, 75, 77, 86, 91, 94, 98, 104, 106, 107, 108, 111, 117, 125, 128, 133, 136, 141, 142, 143, 149, 150, 158, 159, 171, 174, 177, 179, 189, 191, 201, 206, 208, 212, 219, 224, 227, 232, 249, 254, 259, 259, 278, 287, 288, 291, 297, 314, 322, 324, 338, 347, 356, 361, 365, 370, 380, 382, 386, 388, 407, 427, 436, 444, 455, 458, 490, 493, 604, 631, 668, 695, 708, 716, 723, 742, 765, 801, 801, 807, 815, 816, 842, 845, 870, 915, 928, 938], "q = (1/2, 1/2, 0)": [65, 73, 74, 76, 84, 85, 88, 88, 98, 101, 104, 106, 106, 116, 120, 124, 125, 125, 132, 147, 149, 149, 157, 159, 162, 170, 172, 176, 182, 184, 184, 198, 200, 202, 203, 206, 213, 216, 224, 236, 248, 249, 266, 271, 277, 286, 287, 294, 295, 312, 315, 328, 332, 332, 362, 363, 370, 373, 380, 381, 387, 391, 410, 422, 425, 435, 455, 463, 489, 495, 584, 665, 682, 683, 697, 703, 735, 749, 752, 799, 805, 808, 816, 835, 843, 851, 873, 875, 932, 943], "q = (1/2, 1/2, 1/2)": [67, 69, 75, 75, 83, 87, 89, 92, 95, 98, 100, 109, 111, 116, 121, 123, 126, 130, 139, 140, 143, 153, 154, 162, 165, 168, 168, 173, 176, 178, 194, 195, 197, 204, 208, 209, 209, 218, 228, 234, 249, 249, 263, 272, 279, 282, 286, 292, 298, 314, 315, 327, 331, 332, 362, 367, 368, 373, 378, 383, 385, 389, 410, 420, 427, 435, 455, 462, 489, 495, 584, 666, 682, 683, 699, 702, 733, 744, 757, 801, 807, 809, 812, 836, 843, 850, 873, 875, 932, 943]}, "dispersion_cm-1": {"(ζ, 0, 0)": {"ζ = 0": [0, 0, 0, 58, 69, 71, 78, 86, 87, 92, 105, 113, 117, 118, 125, 129, 134, 138, 141, 146, 147, 150, 151, 153, 162, 165, 170, 171, 185, 189, 191, 193, 197, 201, 211, 211, 222, 223, 226, 229, 232, 244, 256, 260, 261, 274, 284, 303, 304, 312, 314, 333, 334, 349, 360, 367, 368, 374, 380, 384, 386, 410, 411, 416, 430, 439, 456, 463, 492, 502, 601, 623, 658, 678, 686, 696, 724, 755, 770, 792, 804, 810, 812, 821, 842, 856, 886, 912, 934, 936], "ζ = 1/4*": [41, 47, 63, 65, 70, 73, 80, 88, 91, 102, 107, 107, 113, 116, 120, 125, 129, 135, 136, 141, 147, 150, 151, 158, 161, 164, 172, 174, 183, 184, 187, 194, 197, 200, 208, 212, 218, 228, 229, 234, 240, 242, 255, 259, 273, 279, 284, 296, 302, 313, 319, 329, 341, 344, 361, 361, 367, 370, 381, 383, 386, 396, 409, 422, 435, 442, 456, 460, 491, 497, 603, 627, 667, 687, 692, 706, 727, 747, 766, 799, 801, 806, 811, 826, 837, 846, 885, 915, 927, 939], "ζ = 1/2": [59, 72, 73, 78, 80, 84, 86, 92, 94, 100, 105, 109, 112, 117, 117, 119, 130, 133, 134, 135, 142, 148, 150, 153, 155, 167, 169, 174, 179, 182, 189, 191, 196, 203, 207, 215, 217, 225, 227, 230, 253, 256, 256, 259, 278, 285, 292, 295, 295, 310, 322, 322, 338, 347, 357, 359, 368, 369, 377, 384, 384, 390, 408, 427, 437, 442, 456, 458, 490, 493, 605, 631, 668, 695, 704, 721, 723, 742, 765, 801, 803, 806, 809, 821, 839, 846, 870, 916, 928, 938]}, "(0, ζ, 0)": {"ζ = 0": [0, 0, 0, 58, 69, 71, 78, 85, 87, 92, 105, 113, 117, 119, 125, 129, 134, 136, 138, 147, 147, 150, 152, 153, 159, 165, 170, 174, 183, 185, 189, 192, 193, 202, 209, 211, 223, 225, 227, 229, 232, 242, 256, 259, 261, 277, 291, 303, 305, 311, 312, 333, 333, 349, 360, 367, 368, 371, 383, 384, 386, 410, 414, 422, 430, 434, 456, 467, 492, 500, 604, 623, 656, 658, 696, 699, 724, 755, 767, 792, 801, 810, 813, 821, 842, 856, 885, 907, 936, 946], "ζ = 1/4*": [34, 37, 55, 65, 75, 76, 83, 85, 94, 95, 103, 111, 116, 122, 124, 125, 131, 136, 142, 142, 145, 150, 152, 156, 158, 167, 171, 173, 175, 179, 186, 189, 194, 201, 203, 208, 212, 221, 224, 226, 238, 245, 257, 259, 262, 274, 295, 302, 306, 312, 320, 333, 342, 347, 361, 364, 368, 371, 382, 384, 391, 406, 412, 417, 430, 433, 458, 466, 491, 500, 599, 637, 656, 657, 684, 711, 727, 750, 767, 789, 803, 806, 812, 825, 839, 848, 891, 911, 933, 950], "ζ = 1/2": [62, 66, 67, 72, 74, 76, 87, 95, 100, 101, 104, 109, 113, 117, 122, 125, 128, 131, 142, 142, 150, 151, 158, 159, 161, 162, 166, 168, 177, 183, 183, 187, 188, 188, 202, 203, 203, 218, 221, 224, 236, 249, 257, 260, 264, 267, 302, 305, 307, 314, 322, 332, 349, 350, 361, 364, 366, 373, 380, 384, 400, 402, 403, 419, 426, 432, 461, 465, 490, 500, 597, 647, 655, 657, 680, 716, 731, 744, 767, 786, 803, 804, 814, 824, 836, 845, 894, 915, 930, 953]}, "(0, 0, ζ)": {"ζ = 0": [0, 0, 0, 58, 69, 71, 78, 86, 87, 92, 105, 113, 117, 118, 129, 131, 134, 137, 138, 147, 147, 150, 153, 153, 159, 165, 170, 173, 179, 185, 189, 193, 194, 202, 211, 212, 218, 223, 226, 229, 232, 245, 256, 261, 266, 273, 284, 303, 304, 311, 312, 333, 336, 349, 360, 367, 368, 375, 380, 384, 386, 407, 410, 426, 429, 430, 456, 462, 492, 509, 601, 623, 657, 658, 695, 696, 752, 755, 759, 792, 803, 810, 821, 836, 842, 845, 856, 918, 936, 940], "ζ = 1/4*": [18, 20, 29, 50, 59, 72, 76, 82, 90, 96, 107, 111, 117, 120, 127, 129, 132, 135, 141, 146, 148, 151, 152, 156, 162, 164, 167, 173, 180, 183, 189, 193, 196, 201, 211, 211, 216, 223, 226, 231, 234, 244, 256, 262, 266, 273, 283, 303, 304, 310, 314, 333, 335, 349, 361, 366, 368, 373, 380, 384, 390, 406, 410, 426, 428, 430, 456, 461, 493, 508, 601, 623, 658, 658, 694, 697, 752, 756, 759, 790, 805, 811, 820, 837, 841, 845, 856, 918, 936, 940], "ζ = 1/2": [33, 37, 37, 44, 53, 59, 72, 85, 91, 99, 109, 109, 118, 123, 126, 127, 127, 135, 142, 146, 149, 152, 157, 158, 160, 162, 167, 175, 177, 182, 191, 192, 196, 201, 211, 212, 213, 224, 226, 232, 235, 244, 255, 263, 265, 273, 283, 302, 304, 310, 315, 333, 334, 349, 362, 365, 368, 372, 380, 383, 393, 406, 410, 426, 428, 430, 457, 461, 493, 508, 601, 623, 658, 658, 694, 697, 752, 757, 758, 788, 806, 812, 820, 838, 839, 846, 856, 918, 936, 940]}}, "density_of_states": {"bin_width_cm-1": 50, "percent_of_modes": [1, 10, 13, 13, 9, 7, 7, 9, 5, 4, 0, 1, 1, 4, 3, 2, 7, 2, 3, 0]}, "mean_frequency_cm-1": 356, "mean_frequency_by_element_cm-1": {"Nd": 137, "Mo": 293, "Se": 260, "O": 425}, "debye_temperature_of_the_mean_frequency_K": 683, "widest_gap_cm-1": 71, "branch_groups": [{"branches": 66, "range_cm-1": [0, 446], "kinetic_energy_percent": {"O": 60, "Nd": 18, "Se": 15}}, {"branches": 2, "range_cm-1": [454, 471], "kinetic_energy_percent": {"O": 87, "Se": 12}}, {"branches": 2, "range_cm-1": [489, 513], "kinetic_energy_percent": {"O": 85, "Se": 14}}, {"branches": 1, "range_cm-1": [584, 615], "kinetic_energy_percent": {"O": 81, "Se": 19}}, {"branches": 19, "range_cm-1": [623, 953], "kinetic_energy_percent": {"O": 85}}], "zero_point_energy_meV_per_atom": 66.2, "vibrational_free_energy_meV_per_atom": {"50 K": 66, "100 K": 64, "200 K": 53, "298 K": 34, "600 K": -60, "1000 K": -239}, "vibrational_entropy_J_per_K_mol_atoms": {"50 K": 1.8, "100 K": 6.3, "200 K": 15.0, "298 K": 21.9, "600 K": 36.8, "1000 K": 48.9}, "isochoric_heat_capacity_J_per_K_mol_atoms": {"50 K": 3.9, "100 K": 9.3, "200 K": 15.7, "298 K": 19.1, "600 K": 22.9, "1000 K": 24.2}, "isochoric_specific_heat_at_298_K_J_per_g_K": 0.407, "mean_on_site_force_constant_N_per_m": {"Nd": 196, "Mo": 949, "Se": 530, "O": 230}, "rms_displacement_along_one_axis_at_298_K_Å": {"Nd": 0.075, "Mo": 0.082, "Se": 0.078, "O": 0.105}, "rms_displacement_along_one_axis_at_0_K_Å": {"Nd": 0.033, "Mo": 0.036, "Se": 0.037, "O": 0.062}, "rms_displacement_by_axis_at_298_K_Å": {"Nd": {"a": 0.076, "b": 0.072, "c": 0.076}, "Mo": {"a": 0.077, "b": 0.075, "c": 0.091}, "Se": {"a": 0.075, "b": 0.08, "c": 0.08}, "O": {"a": 0.104, "b": 0.103, "c": 0.106}}}, "ground_state": {"method": "r²SCAN", "program": "our DFT code", "energy_above_hull_meV_per_atom": 0, "magnetic_order_without_4f_moments": "none"}, "notes_on_the_results": {"notes": ["The zone's boundary is listed only where a wave doubles the cell. The softest mode there has 46% of its kinetic energy on Nd, 32% on Se and 20% on O."]}, "run_times": {"this_property": ["Our DFT code, r²SCAN single point, 415 runs: from 21 s (30 atoms, 48 k-points) to 3.2 min (60 atoms, 24 k-points) on 16 vCPUs, summing to 7.9 h.", "Our DFT code, r²SCAN DFPT permittivity and Born charges with their ground state (30 atoms, 24 k-points, 96-point k-mesh for the field's response in a reduced basis): 12 min on 16 vCPUs (Intel Xeon).", "phonopy, phonon spectrum and thermal properties from given force constants (30 atoms): 14 s on 4 vCPUs (AMD EPYC).", "phonopy, phonon density of states from given force constants (30 atoms): 6 s on 4 vCPUs (AMD EPYC).", "phonopy, phonon dispersion from given force constants (30 atoms): 2 s on 4 vCPUs (AMD EPYC).", "Together these used 130 vCPU-hours."]}}